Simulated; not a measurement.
{"formula": "YCuOSe", "space_group": "P4/nmm", "property": "point defect", "of": {"defect": "O vacancy"}, "method": {"name": "r²SCAN supercell at one k-point, searched from several starting structures in PBEsol, corrected for its size, and set against HSE06's band edges", "program": "VASP 6.6.1, with our DFT code for the band edges and the permittivity, and pydefect 0.10.1 for the correction", "known_error": "Seven anion vacancies' levels were 0.6 eV from measured ones on average; formation energies were 0.5 eV off for Schottky and Frenkel pairs, nearly all in halides, and a like calculation of neutral oxygen vacancies was 0.8 eV off."}, "notes": ["Charges from +2 to 0 were calculated, in a supercell of 64 atoms whose images lie 11.0 Å apart. There, at one mean-value k-point, away from Γ, VASP relaxed six defect structures with PBEsol, and then, with r²SCAN, the best at each charge that the defect held. A relaxation stops, often at its first step in the second functional, once it is predicted to gain under 4 meV more in the first or 8 meV in the second, and that gain is counted. One that runs out of steps may have up to 50 meV left. The size correction (after Kumagai and Oba) uses a static permittivity of 14 to 21 by axis.", "O₂ is taken as no richer than at 1000 K and 1 bar, and all else is at 0 K.", "The remaining notes are on the crystal's structure and ground state.", "r²SCAN puts Cu's and Ag's filled d levels too high, so such a compound's gap is typically 0.6 to 1.1 eV too narrow, and can close."], "caution": "Some of these results are doubtful; see the notes after them.", "values": {"host_band_gap_eV": 2.43, "stable_charges": [2, 1, 0], "further_charges_may_be_stable": true, "transition_levels": [{"charges": "+2/+1", "above_valence_band_eV": 0.96, "below_conduction_band_eV": 1.47}, {"charges": "+1/0", "above_valence_band_eV": 1.71, "below_conduction_band_eV": 0.72}], "formation_energy_with_fermi_level_at_valence_band_top_eV": {"+2": 0.36, "+1": 1.32, "0": 3.03}, "formation_energy_with_fermi_level_in_mid_gap_eV": 2.53, "growth_for_these_energies": {"favours_the_defect": "most", "chemical_potentials_from_elements_at_0_K_eV": {"O": -3.54}, "in_equilibrium_with": ["the phases into which the crystal would decompose, in its place", "elemental Cu", "solid Cu₃Se₂ from the Materials Project", "solid Y₂O₂Se from the Materials Project", "solid Y₂Se₃ from the Materials Project"]}, "opposite_growth": {"chemical_potentials_from_elements_at_0_K_eV": {"O": -2.73}, "in_equilibrium_with": ["the phases into which the crystal would decompose, in its place", "elemental Cu", "solid Cu₃Se₂ from the Materials Project", "solid Y₂O₂Se from the Materials Project", "solid Y₂O₃ from the Materials Project"], "adds_to_formation_energy_eV": 0.8}, "unpaired_electrons": {"+2": 0, "+1": 1, "0": 0}, "capture_of_a_carrier": {"charge_before": 2, "captures": "electron", "zero_phonon_line_eV": 1.47, "relaxation_energy_eV": 0.7, "mean_phonon_energy_meV": 34, "huang_rhys_factor": 20.8, "classical_barrier_to_nonradiative_capture_eV": 0.21, "emission_peak_if_radiative_eV": 0.77, "emission_width_at_300_K_eV": 0.48}}, "structure": {"origin_choice": 2, "cell": {"a": 3.872, "c": 8.737}, "sites": [["Y", "2c", 0.25, 0.25, 0.3723], ["Cu", "2a", 0.75, 0.25, 0], ["O", "2b", 0.75, 0.25, 0.5], ["Se", "2c", 0.25, 0.25, 0.8185]], "relaxed_in": "r²SCAN", "starting_structure": "a calculated one from the Materials Cloud three-dimensional crystals database, as copied in the data set Massive Atomic Diversity"}, "ground_state": {"method": "r²SCAN", "program": "our DFT code", "energy_above_hull_meV_per_atom": 13, "magnetic_order": "none"}, "notes_on_the_results": {"notes": ["Aligned by the mean electrostatic potential, HSE06's valence-band top lies 0.61 eV below r²SCAN's, and its conduction-band bottom 0.06 eV above r²SCAN's, whose gap is 1.77 eV with the supercell's settings. Unless it is said below, a deep level stays put while those edges move, so its depth changes by that edge's shift.", "At a charge of +2, its 4 nearest Y (at first 2.23 Å away) move about 0.25 Å outwards. At a charge of +1, with one unpaired electron and 76% of the atoms' spin on four Y, its 4 nearest Y (at first 2.23 Å away) move about 0.1 Å outwards. At a charge of 0, its 4 nearest Y (at first 2.23 Å away) move about 0.05 Å outwards.", "These energies put the crystal 13 meV per atom above its competing phases of other formulas, which is within the functional's error, so it is taken as level with them, which narrows the chemical potentials' range or fixes them.", "At a charge of +2 the defect can capture an electron from the conduction-band bottom, which frees 1.47 eV. The atoms then move, by 3.4 amu^½ Å in mass-weighted distance, and give 0.70 eV to phonons, so the emission peaks at 0.77 eV. Of that relaxation, 0.19 eV is the correction for the cell's size, mostly for the ions' polarisation beyond it. The motion and its forces are only those within the cell. By the forces that set off that motion, the phonons' mean energy is 34 meV, and so the Huang–Rhys factor is 21. That makes the band 0.36 eV wide at half its height in the cold, and 0.48 eV at 300 K. The two states' parabolas cross 0.21 eV up, which is the classical barrier to capture without light. Any error in HSE06's gap passes into these energies. Stiff modes rule the phonons' mean energy, so the Huang–Rhys factor is a lower bound. In our tests in GaN, this method's emission peaks were 0.15 to 0.9 eV too low.", "No run was made at a negative charge, since the search stops where PBEsol shows no level of the defect's own for more electrons, so such a state isn't ruled out.", "HSE06 often makes so wide a gap too narrow, by a few tenths of an eV or, in the widest, by over 2 eV, so levels may lie further from one edge or both than is given, and one just inside the true gap may be missed. The edges' error also passes into the formation energies of charged states, and of those with a shallow or localised carrier."]}, "run_times": {"this_property": ["Our DFT code, r²SCAN single point (8 atoms, 72 k-points): 7 s on 4 vCPUs (AMD EPYC).", "Our DFT code, HSE06 single point with band energies (8 atoms, 72 k-points, bands at 1 k-point): 24 s on 16 vCPUs (AMD EPYC).", "Our DFT code, r²SCAN single point with band energies (8 atoms, 128 k-points, bands at 4 k-points): 8 s on 4 vCPUs (AMD EPYC).", "Our DFT code, r²SCAN DFPT Γ-point phonons, permittivity and Born charges with their ground state (8 atoms, 100 k-points, further k-points of its own for the field's response): 24 s on 16 vCPUs (AMD EPYC).", "pydefect, finite-size charge corrections, 8 runs: 2 to 3 s each on 4 vCPUs (AMD EPYC), summing to 20 s.", "Its runs, timed or not, include those on the perfect crystal, and any on an element, but not those behind its hull of competing phases."]}}